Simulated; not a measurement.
{"formula": "Y3CuGeSe7", "space_group": "P6_3", "property": "point defect", "of": {"defect": "Mg on Y's site"}, "method": {"name": "r²SCAN supercell at one k-point, searched from several starting structures in PBEsol, corrected for its size, and set against HSE06's band edges", "program": "VASP 6.6.1, with our DFT code for the band edges and the permittivity, and pydefect 0.10.1 for the correction", "known_error": "Twenty-four acceptors' levels were 0.26 eV from measured ones on average, and mostly too deep, and localised holes were up to 0.8 eV too deep; formation energies were 0.5 eV off for Schottky and Frenkel pairs, nearly all in halides, and a like calculation of neutral oxygen vacancies was 0.8 eV off."}, "notes": ["Charges from +1 to −1 were calculated, in a supercell of 48 atoms whose images lie 10.3 Å apart. There, at one mean-value k-point, away from Γ, VASP relaxed eight defect structures with PBEsol, and then, with r²SCAN, the best at each charge that the defect held. A relaxation stops, often at its first step in the second functional, once it is predicted to gain under 4 meV more in the first or 8 meV in the second, and that gain is counted. One that runs out of steps may have up to 50 meV left. The size correction (after Kumagai and Oba) uses a static permittivity of 16.2 to 16.9 by axis.", "Only the nearest neighbours are listed, so longer bonds may be left out.", "The remaining notes are on the crystal's structure and ground state.", "r²SCAN puts Cu's and Ag's filled d levels too high, so such a compound's gap is typically 0.6 to 1.1 eV too narrow, and can close."], "caution": "Some of these results are doubtful; see the notes after them.", "structure": {"cell": {"a": 10.267, "c": 6.18}, "sites": [["Y", "6c", 0.1406, 0.3573, 0], ["Cu", "2a", 0, 0, 0.4282], ["Ge", "2b", "1/3", "2/3", 0.5832], ["Se", "2b", "1/3", "2/3", 0.2038], ["Se", "6c", 0.0938, 0.5724, 0.7456], ["Se", "6c", 0.1064, 0.2615, 0.4491]], "relaxed_in": "r²SCAN", "starting_structure": "a calculated one from the Materials Project"}, "values": {"host_band_gap_eV": 2.06, "stable_charges": [0, -1], "further_charges_may_be_stable": true, "transition_levels": [{"charges": "0/-1", "above_valence_band_eV": 0.43, "below_conduction_band_eV": 1.63, "kind": "hole localised at the defect"}], "formation_energy_with_fermi_level_at_valence_band_top_eV": {"0": 1.41, "-1": 1.85}, "formation_energy_with_fermi_level_in_mid_gap_eV": 0.82, "growth_for_these_energies": {"favours_the_defect": "most", "chemical_potentials_from_elements_at_0_K_eV": {"Mg": -2.52, "Y": -4.78}, "in_equilibrium_with": ["the phases into which the crystal would decompose, in its place", "elemental Ge", "solid GeSe₂ from the Materials Project", "solid Y₂Se₃ from the Materials Project", "solid Mg₂GeSe₄ from the Materials Project"]}, "unpaired_electrons": {"0": 1, "-1": 0}}, "ground_state": {"method": "r²SCAN", "program": "our DFT code", "energy_above_hull_meV_per_atom": 9, "magnetic_order": "none"}, "notes_on_the_results": {"notes": ["Aligned by the mean electrostatic potential, HSE06's valence-band top lies 0.40 eV below r²SCAN's, and its conduction-band bottom 0.17 eV above r²SCAN's, whose gap is 1.49 eV with the supercell's settings. Unless it is said below, a deep level stays put while those edges move, so its depth changes by that edge's shift.", "At the level (0/−1) the hole is localised on a single Cu (one with 3 Se neighbours). Its energy is taken from the orbital that it empties, in the distorted cell with that orbital filled, since r²SCAN would spread it out, and moves with the valence-band top from r²SCAN to HSE06. In our tests holes that spread this far over their neighbours came out 0.2 to 0.3 eV too deep in a cell of the usual size. It isn't known whether the defect can turn positive, since no starting structure put a second hole into the first one's distortion.", "At a charge of −1, it has 7 Se at 2.78 to 3.24 Å and 1 Cu at 3.25 Å, where Y had 7 Se at 2.85 to 3.22 Å and 1 Cu at 3.23 Å. At a charge of 0 the defect has the localised hole. 42% of its orbital is on one Cu, with 26% in all on two Se nearby. The Cu's 3 bonds to Se, of 2.34 Å, shorten by 0.03 Å. Farther out, one Mg at 3.25 Å moves most, by 0.33 Å outwards.", "These energies put the crystal 9 meV per atom above its competing phases of other formulas, which is within the functional's error, so it is taken as level with them, which narrows the chemical potentials' range or fixes them.", "The following capture's numbers are only for information, and aren't settled, since the carrier is loosely trapped, and in GaN such a one's emission came out 0.8 eV too low. At a charge of 0 the defect can capture an electron from the conduction-band bottom, which frees 1.63 eV. The atoms then move, by 3.2 amu^½ Å in mass-weighted distance, and give 0.30 eV to phonons, so the emission peaks at 1.33 eV. Of that relaxation, 0.11 eV is the correction for the cell's size, mostly for the ions' polarisation beyond it. The motion and its forces are only those within the cell. By the forces that set off that motion, the phonons' mean energy is 20 meV, and so the Huang–Rhys factor is 14. That makes the band 0.18 eV wide at half its height in the cold, and 0.30 eV at 300 K. The two states' parabolas cross 1.5 eV up, which is the classical barrier to capture without light. Any error in HSE06's gap passes into these energies.", "With the Fermi level less than 0.21 eV below the conduction-band bottom its energy is below zero, so it would form until it had pushed the Fermi level back."]}, "run_times": {"this_property": ["Our DFT code, r²SCAN single point (24 atoms, 36 k-points): 33 s on 4 vCPUs (AMD EPYC).", "Our DFT code, HSE06 single point with band energies (24 atoms, 45 k-points, bands at 2 k-points): 3.8 min on 32 vCPUs (AMD EPYC).", "Our DFT code, r²SCAN single point with band energies (24 atoms, 45 k-points, bands at 4 k-points): 33 s on 4 vCPUs (AMD EPYC).", "Our DFT code, r²SCAN DFPT Γ-point phonons, permittivity and Born charges with their ground state (24 atoms, 45 k-points, further k-points of its own for the field's response): 3.3 min on 16 vCPUs (AMD EPYC).", "pydefect, finite-size charge corrections, 15 runs: 2 s each on 4 vCPUs (Intel Xeon), summing to 30 s.", "Its runs, timed or not, include those on the perfect crystal, and any on an element, but not those behind its hull of competing phases."]}}